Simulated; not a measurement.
{"capacitor": "A film of polar (Pca2₁) Hf₀.₅Zr₀.₅O₂ (111), 4 cation planes thick, at the polar bulk's lattice, between Pt(111) electrodes", "model": "It's a periodic stack at 0 K, which starts as one domain with abrupt, coherent interfaces, though the search may move their outermost anions. One slab of the electrode joins the film's top to the next image's bottom, which shorts the capacitor. The cell's area is 45.3 Å², each plane has 4 of the film's cations, and the electrodes are strained onto it. The alloy is one ordered arrangement, with the same composition in every layer, so its gap can differ from a random alloy's. Unless a change is named, the film starts stoichiometric, with each face ending in a whole plane of O, one for each outermost cation. Its polar axis is at about 55° to its normal. Polarisation is counted from the cubic fluorite's, with every O kept between its two planes of cations.", "method": "Plane-wave PAW DFT in VASP 6.6.1 at 520 eV, with 4 irreducible k-points, Gaussian smearing of 0.15 eV and no spin. For each face the learned potential PET-MAD proposed structures, from a basin-hopping search of the registry and the outermost atoms' places, at one orientation of the electrode. Where it found several low ones, they were ranked by three DFT steps each, in a film of 4 cation planes whose middle was held as in the bulk. The whole stack's atoms and its third cell vector were then relaxed in r²SCAN+rVV10, with PET-MAD proposing the steps. Every other method is a single point on that structure. A barrier is the distance from the Fermi level to the film's band edge, extrapolated to its outermost cations along the straight line of the electrostatic potential at its middle's atoms, whose slope is the field. In a polar (001) fluorite that line is fitted with a tail from each face, which falls to 31% a plane, so its field is the one that the middle would have without the faces' distortions. r²SCAN+rVV10's edges are those of a crystal that repeats the film's middle, on a Γ-centred mesh and without spin–orbit coupling. Each other method's edges are those, moved by its difference from r²SCAN+rVV10 in the bulk. r²SCAN+rVV10, PBEsol, LDA and RPBE, whose gaps are too small, are each self-consistent in the whole stack. The values with HSE06's edges keep r²SCAN+rVV10's potential and Fermi level in the stack. The polarisation is the Berry phase of the crystal that repeats the middle, and the displacement field adds the electrons' response to the film's field, by PBEsol's optical permittivity. A layer's offset is null where it lacks a fifth or more of the bulk's anions. A contact is a pair within 1.2 times the sum of its covalent radii, and isn't a bond where anions lie between two metals.", "known_errors": "These ideal interfaces miss our marks against measured ones, which are rough, oxidised and full of defects. Our 52 barriers with HSE06's edges are a mean of 0.6 eV (28%) off, counting three that we couldn't calculate as wholly wrong, and their changes between electrodes 0.47 eV (94%), with 71% of signs right. In GaN the Fermi level always came out too near the valence band, by up to 1.2 eV. In our own tests, HSE06 in the whole stack differed from its edges alone by a mean of 0.15 eV, and by up to 0.7 (25%). An electrode twice as thick moved two stacks' barriers by up to 0.07 eV (3%), and Quantum ESPRESSO matched VASP's PBEsol barriers to a mean of 0.01 eV (under 1%). The barriers' changes on switching also miss our mark. Eight are a mean of 0.7 eV (130%) from measured ones, which is worse than guessing no change. SrRuO₃'s screening length on BaTiO₃ is 2.1 and 3.4 times two measured ones. An electrode twice as thick moved two stacks' changes by 0.05 eV (14 and 10%). Faces of nearly the same energy can have very different barriers, and the search can miss a lower one. Between HfO₂, Hf₀.₅Zr₀.₅O₂ and ZrO₂ on one electrode, beyond the usual shift between those films, 30% of the barriers differed by over 0.25 eV (14% of their mean), and the worst by 2.5 eV, which can reverse the change on switching. So such a difference may come from the face that was found, and not from the film or electrode.", "numerical_checks": "The relaxation took 7 DFT points, and left a largest force of 0.029 eV/Å. A single point with spin ended with no moment over 0.05 µB.", "doubts": ["Some of these results are doubtful; see the notes after them."], "the_film's_bulk": {"lattice": "stress-free", "atoms_in_its_cell": 12, "that_cell's_r²SCAN+rVV10_edges_A": [5.245, 5.035, 5.057], "angles_deg": [90.0, 90.0, 90.0], "gaps_eV": {"r²SCAN+rVV10": 4.59, "PBEsol": 4.03, "LDA": 3.97, "RPBE": 4.14, "TASK": 5.33, "HSE06": 5.75}, "the_polar_phase's_r²SCAN+rVV10_polarisation_across_the_film_uC_per_cm2": 31.9, "its_PBEsol_optical_permittivity": 5.31}, "the_electrodes": {"crystal": "fcc Pt", "face": "Pt(111)", "r²SCAN+rVV10_bulk_a_b_c_A": [3.935, 3.935, 3.935], "principal_strains_to_fit_the_film_percent": [-0.5, -3.1], "atomic_planes": 5, "atoms_in_its_first_plane": {"Pt": 7}}, "polarised_upwards": {"outcome": "It stays polar, with 101% of the bulk's polarisation across its middle.", "between_the_outermost_cation_planes_A": 8.83, "r²SCAN+rVV10_in_the_middle": {"upward_polarisation_of_its_structure_at_no_field_uC_per_cm2": 32.4, "strain_across_the_film_percent": 0.0}, "r²SCAN+rVV10_cation_planes_from_the_bottom": {"height_A": [0.0, 2.94, 5.89, 8.83], "cations'_offset_above_their_layer's_anions_A": [0.13, 0.17, 0.17, 0.23], "that_offset_in_the_bulk_A": [0.17, 0.17, 0.17, 0.17], "states_at_the_Fermi_level_per_eV_and_cation": [0.029, 0.002, 0.0024, 0.038], "nearest_phase_of_each_layer": ["polar upwards", "polar upwards", "polar upwards", "polar upwards, but distorted"], "cations'_mean_Bader_charge_e": [2.63, 2.67, 2.67, 2.58]}, "r²SCAN+rVV10_interfaces": {"bottom": {"outermost_cations_to_the_electrode's_first_plane_A": 3.01, "that_plane's_buckling_A": 0.18, "outermost_non-metals'_heights_beyond_those_cations_A": {"O": [0.47, 0.79, 0.89, 1.09]}, "contacts_from_the_film_to_the_electrode": [{"pair": "O–Pt", "per_nm2": 6.6, "shortest_and_mean_A": [2.02, 2.1]}, {"pair": "Hf–Pt", "per_nm2": 13.3, "shortest_and_mean_A": [3.05, 3.45]}, {"pair": "Zr–Pt", "per_nm2": 11.0, "shortest_and_mean_A": [3.08, 3.41]}], "Bader_charge_of_the_electrode's_nearer_half_e_per_nm2": 0.45, "outermost_non-metals'_mean_Bader_charges_e": {"O": -1.21}, "search": "Of 192 structures relaxed on PET-MAD, no other was distinct and low enough to try in DFT."}, "top": {"outermost_cations_to_the_electrode's_first_plane_A": 2.78, "that_plane's_buckling_A": 0.31, "outermost_non-metals'_heights_beyond_those_cations_A": {"O": [-0.25, 0.48, 0.78, 0.83]}, "contacts_from_the_film_to_the_electrode": [{"pair": "O–Pt", "per_nm2": 4.4, "shortest_and_mean_A": [2.06, 2.07]}, {"pair": "Hf–Pt", "per_nm2": 15.5, "shortest_and_mean_A": [2.88, 3.35]}, {"pair": "Zr–Pt", "per_nm2": 13.3, "shortest_and_mean_A": [2.92, 3.25]}], "Bader_charge_of_the_electrode's_nearer_half_e_per_nm2": -1.71, "outermost_non-metals'_mean_Bader_charges_e": {"O": -1.24}, "search": "PET-MAD relaxed 192 structures, and DFT tried 3. In J/m² over the chosen one they had 0.00, 0.00, 0.25 in r²SCAN+rVV10, roughly, and -0.01, 0.00, 0.18 on PET-MAD."}}, "r²SCAN+rVV10_structure": {"formula": "O32Hf8Zr8Pt35", "cell_A": [[-3.486, 6.227, 0.0], [-7.27, 0.0, 0.0], [1.548, -0.545, 24.225]], "atoms_x_y_z_A": "Pt -0.53 0.68 -5.46; Pt -9.23 5.10 -5.46; Pt -7.20 3.34 -5.44; Pt -5.18 1.55 -5.43; Pt -6.62 6.01 -5.43; Pt -4.59 4.23 -5.40; Pt -2.56 2.43 -5.28; Pt -8.14 4.28 -3.10; Pt -10.16 6.10 -3.09; Pt -5.54 5.17 -3.03; Pt -6.08 2.51 -3.02; Pt -1.47 1.59 -2.97; Pt -4.07 0.72 -2.95; Pt -3.49 3.41 -2.93; O -8.12 4.26 -1.09; O -1.30 1.36 -0.89; O -3.56 3.90 -0.79; O -5.85 0.93 -0.47; O -5.72 5.05 -0.26; Hf -3.77 5.94 -0.18; Zr -7.60 5.96 -0.02; Zr -5.40 2.92 0.02; Hf -1.90 2.98 0.18; O -3.64 1.75 0.55; O -9.26 5.07 0.93; O -7.22 2.79 1.00; O -0.84 0.15 1.70; O -4.82 3.46 1.99; O -7.05 5.96 2.11; O -2.09 2.95 2.32; O -5.69 0.92 2.76; Hf -3.75 1.76 2.79; Zr -7.49 1.85 2.90; Zr -8.89 5.01 3.00; Hf -5.38 5.10 3.09; O -7.15 3.86 3.53; O -1.96 0.94 3.83; O -3.44 4.87 3.91; O -4.33 2.28 4.67; O -8.28 5.62 4.94; O -7.03 1.85 5.08; O -5.55 5.07 5.23; O -1.91 3.04 5.68; Hf -7.23 3.89 5.73; Zr -3.73 3.95 5.84; Zr -1.60 0.91 5.94; Hf -5.36 0.99 6.06; O -10.61 5.97 6.50; O -5.46 3.09 6.81; O -3.41 0.79 6.85; O -7.90 4.52 7.52; O -0.90 1.55 7.87; O -3.29 3.98 8.00; O -5.54 1.00 8.23; O -5.34 5.28 8.58; Hf -3.44 6.03 8.68; Zr -7.21 6.05 8.83; Zr -5.03 3.04 8.89; Hf -8.87 3.11 8.91; O -3.27 1.86 9.30; O -6.94 3.39 9.61; O -9.01 5.14 9.65; Pt -7.63 0.65 11.40; Pt -4.40 4.22 11.52; Pt -5.00 1.56 11.63; Pt -6.43 6.00 11.64; Pt -2.38 2.40 11.65; Pt -6.98 3.33 11.68; Pt -9.09 5.15 11.72; Pt -9.87 6.21 14.03; Pt -7.84 4.43 14.04; Pt -5.81 2.66 14.05; Pt -5.20 5.33 14.05; Pt -3.20 3.54 14.05; Pt -1.15 1.76 14.07; Pt -3.76 0.87 14.07; Pt -6.73 3.63 16.40; Pt -4.71 1.86 16.41; Pt -8.76 5.41 16.41; Pt -4.09 4.51 16.42; Pt -2.66 0.07 16.44; Pt -7.33 0.97 16.44; Pt -2.08 2.73 16.51"}}, "notes_on_the_results": {"doubts": ["The film is too thin to have a bulk-like middle, so no barrier or field is given, and its polarisation is rough.", "In this stack, the bottom electrode's planes 1 and 2, counted from the film, slid over the next by up to 0.7 Å, out of its crystal's stacking.", "In this stack, the top electrode's planes 1 and 2, counted from the film, slid over the next by up to 0.7 Å, out of its crystal's stacking."]}, "run_times": ["r²SCAN+rVV10 relaxation of the film's bulk crystal in VASP (12 atoms): 830 s on 32 vCPUs (AMD EPYC).", "r²SCAN+rVV10, PBEsol, LDA, RPBE, TASK band edges of the film's bulk crystal in VASP (12 atoms): 117 s on 32 vCPUs (AMD EPYC).", "HSE06 band edges of the film's bulk crystal in VASP (12 atoms): 3,415 s on 32 vCPUs (AMD EPYC).", "r²SCAN+rVV10 Berry phases and PBEsol optical permittivity of the film's bulk crystal in VASP (12 atoms): 938 s on 32 vCPUs (AMD EPYC).", "r²SCAN+rVV10 relaxation of an electrode's bulk crystal in VASP (4 atoms): 309 s on 16 vCPUs (AMD EPYC).", "search for an interface's structure with the learned potential PET-MAD, 2 runs (71 atoms): 346 to 408 s each on 32 vCPUs (AMD EPYC, Intel Xeon).", "first relaxation of a capacitor with the learned potential PET-MAD, 3 runs (83 atoms): 16 to 18 s each on 8 vCPUs (AMD EPYC).", "r²SCAN+rVV10 relaxation of a capacitor in VASP, with steps from PET-MAD, 4 runs (83 atoms): 1,013 to 2,096 s each on 32 vCPUs (AMD EPYC, Intel Xeon).", "r²SCAN+rVV10 single point of a capacitor in VASP, with Bader charges by critic2 (83 atoms): 467 s on 32 vCPUs (AMD EPYC).", "PBEsol, LDA, RPBE single points of a capacitor in VASP (83 atoms): 779 s on 32 vCPUs (Intel Xeon).", "PBEsol single point of a capacitor in VASP (83 atoms): 410 s on 32 vCPUs (AMD EPYC).", "r²SCAN+rVV10 single point of a capacitor with spin in VASP (83 atoms): 1,352 s on 32 vCPUs (AMD EPYC).", "TASK single point of a capacitor in VASP (83 atoms): 512 s on 32 vCPUs (Intel Xeon).", "r²SCAN+rVV10 band edges and Berry phase of a crystal that repeats the film's middle in VASP (12 atoms): 104 s on 32 vCPUs (AMD EPYC)."]}